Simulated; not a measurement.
{"formula": "LuCuAl", "space_group": "P-62m", "property": "optical response and colour of a metal", "method": {"name": "r²SCAN", "program": "dft", "known_error": "In our tests on 21 metals, its reflectance near 633 nm missed the measured one by 4 percentage points in the median, but by 19 to 28 in copper, TiN and AuAl₂, and in an earlier test by 38 in VN."}, "notes": ["The spectrum is that of independent particles, without local fields or spin–orbit coupling. The free electrons' damping isn't calculated, but taken as 0.1 eV. The transitions between bands are smeared by 0.1 eV, and their lifetimes, which would smooth peaks and dips, are left out.", "A reflectance is a flat surface's at normal incidence, and the colour is that of its mirror reflection in daylight. They and ε are means over polarisations. The film is free-standing and has that mean ε, and the sunlight is AM1.5G. The sphere is far smaller than the wavelength, and a value for a range is a mean over photon energy.", "r²SCAN puts the filled d bands of Cu too high, so any transitions from them begin too low, in a true metal by some tenths of an eV.", "The lowest plasmon is taken as the first energy at which ε₁ rises through zero with an ε₂ under 2, or under 5 if that zero is sharp. The strongest peak of energy loss can lie far higher. Over 8 eV ε₁ often grazes zero, so the plasmon can be many eV wide, and another zero could have counted. Its energy hasn't been tested against measurement."], "values": {"unscreened_plasma_energy_of_free_electrons_eV": 4.43, "least_unscreened_plasma_energy_over_polarisations_eV": 4.07, "polarisation_of_plasmon_and_onset": "along c", "lowest_plasmon_eV": 15.01, "interband_onset_eV": null, "reflectance_percent": {"450 nm": 54, "550 nm": 53, "633 nm": 55, "650 nm": 56}, "permittivity_at_633_nm": {"ε1": -2.5, "ε2": 18}, "interband_ε2": {"0.5 eV": 48, "0.75 eV": 40, "1 eV": 29, "1.25 eV": 23, "1.5 eV": 23, "2 eV": 17, "3 eV": 14, "5 eV": 6.4}, "plasmonic_quality_−ε1/ε2_at_633_nm": 0.14, "colour_CIELAB": {"L*": 78, "a*": 1, "b*": -1, "C*": 1}, "sunlight_absorbed_by_an_opaque_piece_percent": 40, "daylight_through_a_10_nm_film_percent": 25, "width_of_hyperbolic_range_eV": 0.0, "absorption_of_a_small_sphere_in_water_um2_per_um3": {"400 to 700 nm": 16, "700 to 1350 nm": 5.8}, "mean_interband_ε2_from_800_to_2500_nm": 32}, "structure": {"cell": {"a": 6.876, "c": 3.927}, "sites": [["Lu", "3f", 0.4149, 0, 0], ["Cu", "1a", 0, 0, 0], ["Cu", "2d", "1/3", "2/3", 0.5], ["Al", "3g", 0.762, 0, 0.5]], "relaxed_in": "r²SCAN", "starting_structure": "a calculated one from the Open Quantum Materials Database"}, "ground_state": {"method": "r²SCAN", "program": "dft", "energy_above_hull_meV_per_atom": 0, "magnetic_order": "none"}, "notes_on_the_results": {"notes": ["The free electrons' plasma energy is 4.43 eV (4.1 across c and 5.1 along c). The plasmon is given for light polarised along c, where the crystal conducts best. That polarisation's ε₁ first rises through zero at 3.28 eV, but with an ε₂ of 9.2 that is too damped to count as a plasmon. The lowest zero that is sharp, or has little loss, is the plasmon at 15.01 eV.", "For light polarised along c, the ε₂ of the transitions between bands is already over 1 at 0.3 eV, the lowest energy that is looked at, so no onset is given. A clear window, in which it stays under 1 just above the plasmon, is looked for only where the plasmon lies under 5 eV.", "At 633 nm, depending on the polarisation, it reflects 54% across c and 57% along c, a contrast of 4 points by the unrounded values.", "The absorption of a small sphere of it in water has no strong, clear peak between 0.5 and 5 eV, but rises to 77 μm² per μm³ by 5 eV. The sphere's plasmon needs ε₁ near −3.5 and a small ε₂.", "From 3.29 eV to 3.59 eV, ε₁ is negative for one polarisation and positive for another, and that is the widest of several such stretches. But to count as hyperbolic it has to be larger in size than ε₂ in both, and no such range is 0.05 eV wide. Within that stretch it comes nearest at 3.44 eV, where ε is −4.6 + 11i across c and 1.5 + 11i along c."]}, "run_times": {"this_property": ["r²SCAN single point with independent-particle optics (9 atoms, 539 k-points, 63 empty bands): 34 min on 4 vCPUs (AMD EPYC)."]}}